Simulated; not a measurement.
{"material": "amorphous Si₈₅Ca₁₅ oxide", "nominal_atomic_percent": {"Ca": 5.26, "O": 64.91, "Si": 29.82}, "how_its_cells_were_made": "The learned potential PET-MAD-S 1.6 cooled 6 melts of about 101 atoms (starting temperature 4000 to 4400 K) at 88 to 97 K/ps, with its pressure corrected to DFT's, to 45% of their starting temperature, and then to 300 K in a few ps. VASP, in r²SCAN+rVV10 without spin, then relaxed each glass's atoms and volume at 0 K. Springs kept the hot anions from pairing. So fast a quench leaves more disorder than a real glass has, and the composition may really crystallise or unmix.", "cell": "Number 6 of 6. One cell's values scatter about the glass's.", "atoms_in_the_cell": {"Ca": 6, "O": 66, "Si": 30}, "structure": {"method": "A learned potential's quench, last relaxed in r²SCAN+rVV10 by our DFT code.", "cubic_cell_side_angstrom": 11.161, "positions_angstrom": {"Ca": [[3.93, 1.46, 0.97], [0.92, 4.54, 8.52], [6.91, 1.65, 2.09], [3.59, 5.3, 1.73], [5.88, 8.59, 1.4], [9.56, 6.32, 10.74]], "O": [[3.39, 1.72, 5.14], [5.47, 10.39, 5.16], [2.31, 6.47, 11.08], [9.58, 0.71, 11.15], [8.39, 11.01, 6.68], [2.81, 3.56, 6.84], [2.73, 10.88, 1.48], [1.82, 6.74, 8.42], [2.44, 2.7, 2.9], [6.95, 8.83, 3.69], [7.83, 4.26, 7.38], [0.1, 7.16, 1.32], [3.92, 4.21, 4.55], [4.94, 2.33, 2.92], [4.72, 6.04, 10.34], [3.58, 8.06, 9.51], [0.13, 2.4, 10.0], [4.25, 10.17, 8.18], [2.58, 8.19, 1.75], [7.62, 10.26, 0.57], [0.13, 3.39, 4.15], [9.02, 8.15, 5.1], [5.46, 3.45, 6.51], [4.45, 5.82, 6.7], [5.66, 9.46, 10.27], [7.38, 4.51, 1.72], [9.4, 5.86, 5.95], [6.95, 1.83, 7.8], [4.19, 8.15, 5.76], [6.62, 7.08, 5.71], [9.82, 9.24, 10.91], [10.2, 10.65, 4.71], [0.4, 1.05, 3.11], [5.66, 7.92, 7.96], [10.5, 3.78, 6.78], [3.65, 9.43, 3.54], [5.76, 3.85, 9.08], [9.43, 1.36, 8.56], [0.17, 10.92, 9.49], [10.96, 6.78, 3.97], [5.86, 10.78, 2.47], [9.34, 3.7, 0.2], [7.72, 7.05, 0.88], [7.78, 6.38, 3.47], [3.16, 4.83, 9.15], [1.52, 5.34, 2.54], [0.43, 2.94, 1.37], [1.73, 9.39, 7.84], [2.9, 10.37, 5.84], [9.87, 5.51, 8.58], [7.7, 0.26, 4.19], [4.19, 3.6, 0.15], [10.84, 8.29, 8.82], [2.63, 0.94, 7.67], [1.22, 8.89, 10.84], [0.34, 4.9, 10.63], [9.95, 5.12, 2.2], [9.8, 10.39, 2.16], [1.01, 9.69, 3.19], [8.87, 2.55, 2.57], [0.87, 1.87, 6.11], [9.43, 1.88, 5.41], [0.26, 7.59, 6.38], [7.5, 10.84, 9.15], [5.9, 0.94, 11.05], [5.49, 6.45, 2.14]], "Si": [[8.05, 0.69, 8.02], [7.06, 6.1, 2.0], [0.93, 7.96, 7.81], [10.41, 1.06, 9.79], [9.32, 4.89, 7.24], [4.15, 4.32, 6.17], [10.78, 2.74, 5.56], [6.62, 10.81, 10.51], [0.11, 6.02, 2.57], [2.84, 10.49, 7.45], [10.25, 7.11, 5.36], [1.52, 7.65, 0.67], [10.95, 10.74, 3.27], [4.55, 4.44, 10.02], [4.06, 9.59, 5.06], [4.83, 8.88, 8.98], [0.81, 2.59, 2.88], [9.22, 10.43, 0.67], [8.94, 0.35, 5.24], [5.26, 7.23, 6.53], [3.15, 6.47, 9.66], [2.45, 1.99, 6.43], [11.13, 9.38, 9.98], [6.46, 10.39, 3.87], [2.48, 9.68, 2.45], [3.75, 2.7, 3.88], [10.97, 3.54, 0.01], [6.53, 3.38, 7.73], [7.6, 7.57, 4.52], [8.91, 3.91, 1.81]]}}, "density": {"method": "The volume that VASP's r²SCAN+rVV10 gave after the learned potential's quench.", "known_error": "It was 4% from the measured density (root mean square) in 45 oxide glasses and dense films.", "g_per_cm3": 2.55}, "thermal_conductivity": {"method": "Calculated by the harmonic theory of Allen and Feldman, in r²SCAN+rVV10 without spin, by our plane-wave PAW DFT code. That relaxed the cell's atoms again at its volume, to 0.003 eV/Å, and found its force constants by perturbation theory, at 500 eV and Γ. They were interpolated to 4×4×4 wavevectors, with the long-ranged forces of the Born charges. A mode's diffusivity sums its couplings to the others by the heat flux, and we gave that sum's delta function a Gaussian's standard deviation of 1.4 meV, which is four spacings of the lower half of the modes. The modes have Bose–Einstein statistics, and the structure is frozen at every temperature. Anharmonicity, the long free paths of sound waves, any electrons' heat and a film's interfaces are left out.", "known_error": "It usually reads low, and it failed its check on films. For about 55 bulk oxide glasses at room temperature, it gave a median 0.8 of the measured value, and 0.65 to 1.1 for eight in ten. About a quarter of those were measured as diffusivities, which we multiplied by our own heat capacities. For 19 oxide and nitride films the median was 0.8 too, but that range was 0.5 to 1.6, and it predicted the changes between one laboratory's films no better than assuming none. In–Zn and In–Ga–Zn oxides read 0.45 to 0.75, and no oxide of Hf or Zr could be checked. Other temperatures are nearly unchecked, and the cold values can be much lower still, as Si₃N₄'s was at 100 K.", "at_300_k_w_per_m_k": 0.917, "along_x_y_and_z_at_300_k_w_per_m_k": [0.951, 0.871, 0.93], "by_temperature_w_per_m_k": {"100 K": 0.455, "150 K": 0.635, "200 K": 0.76, "250 K": 0.85, "300 K": 0.917, "400 K": 1.01, "500 K": 1.07, "600 K": 1.11}}, "dielectric_response": {"method": "Perturbation theory in r²SCAN+rVV10 by our DFT code, on a shifted 2×2×2 mesh, with the ions' part from the harmonic modes at Γ. One soft mode can dominate that part in a cell.", "known_error": "These weren't themselves checked against measurements. In 356 oxide cells both constants were a median 2% above those of a method in VASP, whose static constant erred by about 25% against measured oxides. That one was 1.6 to 1.8 times too high for five of nine films with much La or Zr, and only 0.4 to 0.6 of the four highest measured constants, those of Nb₂O₅, SrTa₂O₆, LaLuO₃ and a bismuth borate.", "electronic_dielectric_constant": 2.4, "static_dielectric_constant": 5.57, "mean_born_charges_e": {"Ca": 2.37, "O": -1.68, "Si": 3.22}}, "run_times": ["r²SCAN+rVV10 relaxation, perturbation theory with a field and Allen–Feldman sums in our DFT code (102 atoms): 429 s on 16 vCPUs (AMD EPYC)."]}